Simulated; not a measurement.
{"formula": "CdGaCl4", "space_group": "P-1", "property": "electric field gradients and quadrupole couplings", "method": {"name": "r²SCAN+rVV10", "program": "dft", "known_error": "In our tests on 74 crystals, 83 quadrupole couplings of various elements lay typically 10% from the measured ones, and within 25% four times in five, though small ones can be far off."}, "notes": ["The gradients are for atoms at rest. Vzz is the tensor's principal value of largest size. A coupling is the size of eQVzz/h, for the isotope's tabulated quadrupole moment Q (Stone, IAEA, INDC(NDS)-0833, 2021). A site's number counts its element's sites in the structure's order.", "The remaining notes are on the crystal's structure and ground state.", "The gap of a halide in r²SCAN+rVV10 is typically 25 to 35% too narrow, by our tests."], "structure": {"cell": {"a": 6.43, "b": 6.43, "c": 9.253, "alpha": 82.93, "beta": 76.44, "gamma": 59.72}, "sites": [["Cd", "2i", 0.0532, 0.4922, 0.3556], ["Ga", "2i", 0.2508, 0.8343, 0.7398], ["Cl", "2i", 0.0924, 0.8383, 0.1732], ["Cl", "2i", 0.2042, 0.5233, 0.8292], ["Cl", "2i", 0.3342, 0.8337, 0.5009], ["Cl", "2i", 0.4545, 0.1827, 0.1681]], "relaxed_in": "r²SCAN+rVV10", "starting_structure": "a guess, made by putting other elements into another crystal's structure, and relaxing or resizing it with learned potentials"}, "values": {"sites": {"Cd": {"Vzz_1e21_V_per_m2": -16.0, "asymmetry": 0.04}, "Ga": {"Vzz_1e21_V_per_m2": -2.91, "asymmetry": 0.01, "isotope": "69Ga", "quadrupole_coupling_size_MHz": 12.0, "highest_NQR_line_MHz": 6.01}, "Cl1": {"Vzz_1e21_V_per_m2": 15.0, "asymmetry": 0.63, "Vzz_axis": "towards a neighbouring Ga", "isotope": "35Cl", "quadrupole_coupling_size_MHz": 29.6, "highest_NQR_line_MHz": 15.8}, "Cl2": {"Vzz_1e21_V_per_m2": 14.9, "asymmetry": 0.67, "Vzz_axis": "towards a neighbouring Ga", "isotope": "35Cl", "quadrupole_coupling_size_MHz": 29.5, "highest_NQR_line_MHz": 15.8}, "Cl3": {"Vzz_1e21_V_per_m2": 19.1, "asymmetry": 0.01, "Vzz_axis": "towards a neighbouring Ga", "isotope": "35Cl", "quadrupole_coupling_size_MHz": 37.8, "highest_NQR_line_MHz": 18.9}, "Cl4": {"Vzz_1e21_V_per_m2": 14.9, "asymmetry": 0.68, "Vzz_axis": "towards a neighbouring Ga", "isotope": "35Cl", "quadrupole_coupling_size_MHz": 29.4, "highest_NQR_line_MHz": 15.8}}}, "ground_state": {"method": "r²SCAN+rVV10", "program": "dft", "energy_above_hull_meV_per_atom": 52, "magnetic_order": "none"}, "notes_on_the_results": {"notes": ["By Löwdin's projections, Cl1's p orbital along the axis of Vzz holds 1.64 electrons, and the two across it 1.90 each on average; Cl2's p orbital along the axis of Vzz holds 1.64 electrons, and the two across it 1.90 each on average; Cl3's p orbital along the axis of Vzz holds 1.60 electrons, and the two across it 1.92 each on average. These counts move charge from anions to cations, so they compare only between sites with like neighbours, and to about 0.03 electron. In our tests such counts followed large changes of a gradient, but not always those of about 10%."]}, "run_times": {"this_property": ["r²SCAN+rVV10 single point with electric field gradients (12 atoms, 144 k-points): 20 s on 16 vCPUs (Intel Xeon).", "r²SCAN+rVV10 single point (12 atoms, 144 k-points): 13 s on 16 vCPUs (AMD EPYC).", "Together these used 8.8 vCPU-minutes."]}}